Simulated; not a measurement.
{"formula": "C12H20N4O12P4", "space_group": "P-1", "property": "spin–orbit splittings at the band edges", "method": {"name": "r²SCAN with spin–orbit coupling", "program": "dft", "known_error": "In our tests on 11 semiconductors with no atom heavier than tellurium, r²SCAN's split-off energies were typically 5% under the measured ones (in Carrier and Wei, arXiv:cond-mat/0403409), while its gaps are usually too narrow, and its spin splittings have had only one test against measurement (Sakano et al., arXiv:1205.3005)."}, "notes": ["The bands, and so the gap, were made self-consistent with spin–orbit coupling, with no atom moved.", "The crystal has an inversion, which with time reversal keeps every level twofold, so no band's spins are split.", "Coordinates of k are in the reciprocal axes of the conventional cell.", "The remaining notes are on the crystal's structure and ground state.", "In a crystal of molecules, the gap in r²SCAN+rVV10 was typically 35 to 45% narrower than by G₀W₀ in our tests."], "structure": {"cell": {"a": 7.765, "b": 8.232, "c": 9.36, "alpha": 114.59, "beta": 98.25, "gamma": 107.89}, "sites": [["C", "2i", 0.0025, 0.2883, 0.4639], ["C", "2i", 0.0904, 0.8257, 0.3554], ["C", "2i", 0.0949, 0.2075, 0.7153], ["C", "2i", 0.1454, 0.1673, 0.8544], ["C", "2i", 0.1899, 0.3255, 0.5298], ["C", "2i", 0.2358, 0.2833, 0.6555], ["H", "2i", 0.0452, 0.6868, 0.6368], ["H", "2i", 0.0225, 0.0593, 0.8553], ["H", "2i", 0.1035, 0.3722, 0.0561], ["H", "2i", 0.2112, 0.8877, 0.3207], ["H", "2i", 0.2593, 0.1162, 0.8443], ["H", "2i", 0.2989, 0.3354, 0.1079], ["H", "2i", 0.2768, 0.8192, 0.5322], ["H", "2i", 0.2972, 0.3825, 0.481], ["H", "2i", 0.3013, 0.4713, 0.0125], ["H", "2i", 0.3818, 0.3081, 0.7068], ["P", "2i", 0.2844, 0.7609, 0.953], ["P", "2i", 0.4616, 0.1578, 0.2416], ["O", "2i", 0.08, 0.6263, 0.8661], ["O", "2i", 0.2879, 0.9631, 0.0915], ["O", "2i", 0.3602, 0.8341, 0.8288], ["O", "2i", 0.4094, 0.3238, 0.2643], ["O", "2i", 0.4195, 0.6993, 0.0242], ["O", "2i", 0.4921, 0.8755, 0.6154], ["N", "2i", 0.1314, 0.7863, 0.4779], ["N", "2i", 0.2174, 0.3491, 0.0172]], "relaxed_in": "r²SCAN+rVV10", "starting_structure": "a measured one from the Crystallography Open Database"}, "values": {"r²SCAN_gap_without_the_coupling_eV": 3.78, "r²SCAN_gap_with_the_coupling_eV": 3.78, "valence_top_at": "near k = (0, 0.5, −0.33)", "conduction_bottom_at": "zone-boundary point k = (0, 0, 0.5)", "valence_spin_splitting_meV": 0, "valence_spin_splitting_coefficient_α_eV_Å": 0, "conduction_spin_splitting_meV": 0, "conduction_spin_splitting_coefficient_α_eV_Å": 0}, "ground_state": {"method": "r²SCAN+rVV10", "program": "dft", "energy_above_hull_meV_per_atom": 126, "magnetic_order": "none"}, "notes_on_the_results": {"notes": ["Without the coupling, neither edge is a threefold level that lies clear of the other bands, so no split-off energy is given."]}, "run_times": {"this_property": ["r²SCAN single point, 2 runs (52 atoms): 6 s (3×3×3 k-mesh) and 18 s (80 k-points) on 16 vCPUs (AMD EPYC).", "r²SCAN single point with band energies, 2 runs (52 atoms, 3×3×3 k-mesh): 24 s (bands at 61 k-points) and 25 s (bands at 106 k-points) on 16 vCPUs.", "r²SCAN+SOC single point with band energies (52 atoms, 3×3×3 k-mesh, with a search for the band edges over many further k-points): 23 s on 16 vCPUs (AMD EPYC).", "Together these used 26 vCPU-minutes."]}}